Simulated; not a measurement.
{"formula": "Li3UO4", "space_group": "I4/mmm", "property": "Bader charges", "method": {"name": "r²SCAN+U (U = 1 eV on uranium), with Bader's analysis of the density", "program": "our DFT code", "known_error": "In our tests on over 100 crystals, our DFT code's and VASP's mean charges of an element differed by 0.01 e in the median, and by about 0.3 e at most, in perchlorates, where our DFT code's match a calculation with all the electrons."}, "notes": ["Sites are numbered by element in the order of the structure's list, and are given only where an element's atoms differ by 0.05 e or more.", "A Bader charge is not an oxidation state: in a salt it's usually smaller, and in an alloy it also counts how the atoms share the space.", "Our own script averages the atoms' charges, and gives any maximum of the density on a bond between two like atoms of a non-metal or metalloid to those atoms.", "The values leave out spin–orbit coupling.", "The remaining notes are on the crystal's structure and ground state.", "The ground state's moments on uranium are the spins alone, without the orbital moments that spin–orbit coupling brings. The real moments on uranium, and their order, may be quite different, or they may vanish.", "In our tests on UO₂, CeO₂ and CeF₃, the gap in r²SCAN+U was about 1 to 3 eV too narrow (against the measured gaps in Chen and Kaltsoyannis, J. Phys. Chem. C 126, 11426, 2022; Lukens et al., Chemical Science, 2023; and Itoh et al., Journal of Luminescence, 2009).", "With spin–orbit coupling a gap in r²SCAN+U is usually too narrow, so it needn't be nearer the real one than the gap without.", "r²SCAN+U can choose the wrong magnetic order, or give one to a crystal that really has none."], "values": {"mean_charges_e": {"Li": 0.9, "U": 2.73, "O": -1.36}, "charges_of_unlike_sites_e": {"O1": -1.39, "O2": -1.32}, "mean_basin_volumes_Å3": {"Li": 3.1, "U": 15.2, "O": 14.8}}, "structure": {"cell": {"a": 4.473, "c": 8.368}, "sites": [["Li", "2a", 0, 0, 0], ["Li", "4d", 0, 0.5, 0.25], ["U", "2b", 0, 0, 0.5], ["O", "4c", 0, 0.5, 0], ["O", "4e", 0, 0, 0.2601]], "relaxed_in": "r²SCAN+U (U = 1 eV on uranium)", "starting_structure": "a calculated one from the Materials Project"}, "ground_state": {"method": "r²SCAN+U", "program": "our DFT code", "energy_above_hull_meV_per_atom": 0, "magnetic_order": "antiferromagnetic"}, "run_times": {"this_property": ["Our DFT code, r²SCAN+U single point with Bader charges (16 atoms, 216 k-points, spin-polarised): 11 s on 16 vCPUs (AMD EPYC)."]}}